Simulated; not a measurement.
{"formula": "La2Al", "space_group": "P-62m", "property": "magnetic ground state among collinear orders", "method": {"name": "r²SCAN", "program": "dft", "known_error": "On metals with no moment on V to Ni or in an f shell in our tests, it told rightly whether a magnet has a net moment or is an antiferromagnet in 4 of 7, gave moments to 7 of 18 that have no magnetic order, and made weak magnets' moments several times too large. Its competing phases and elements may have used any of our builds. Put on one zero, their energies agreed within 0.13 meV per atom in nine of ten, but about one magnetic run in fifty ended in another state."}, "notes": ["The moments are spins alone, and a site's is that within a sphere whose radius is about 0.4 of its atom's shortest bond.", "A label such as La1 counts that element's sites, in the structure's order.", "The polarisation is averaged over about 0.1 eV."], "caution": "Some of these results are doubtful; see the notes after them.", "structure": {"cell": {"a": 8.424, "c": 4.723}, "sites": [["La", "3f", 0.4116, 0, 0], ["La", "3g", 0.739, 0, 0.5], ["Al", "1a", 0, 0, 0], ["Al", "2d", "1/3", "2/3", 0.5]], "relaxed_in": "r²SCAN", "starting_structure": "a calculated one from the Alexandria database"}, "values": {"magnetic_order": "ferromagnetic", "kind_of_order_is_decided_in_this_method": false, "net_moment_μB_per_formula_unit": 0.97, "magnetisation_T": 0.12, "site_moments_μB": {"La1": 0.25, "La2": 0.2, "Al1": -0.07, "Al2": -0.1}, "spin_polarisation_at_fermi_level_percent": 70, "list_of_orders": [{"order": "parallel spins", "energy_meV_per_magnetic_atom": 0}, {"order": "parallel spins (0.1 μB on La)", "energy_meV_per_magnetic_atom": 9.8}, {"order": "spins opposed in 2/3 of the La2–La2 pairs at 5.47 Å (0.2 μB on only 1/6 of the La)", "energy_meV_per_magnetic_atom": 9.9}, {"order": "no moments", "energy_meV_per_magnetic_atom": 15.2}]}, "ground_state": {"method": "r²SCAN", "program": "dft", "energy_above_hull_meV_per_atom": 48}, "notes_on_the_results": {"notes": ["By their coarse meshes of k-points, the list's energies can be several meV off.", "Another structure of this formula, one built by analogy with a form of Pr₂Al, in space group Pnma, lies 31 meV per atom below the crystal.", "The magnetic order is undecided, since the lowest states are too close to rank with confidence. One of them has opposed spins and no net moment, and the values are for another. DFT often gives a metal weak moments that the real one lacks, so this one's may not be real.", "This is the lowest state found from seven collinear starts. The list's distances and energies, per La, are from rougher runs with fewer k-points, on the structure relaxed from parallel spins. With the two compared states relaxed and with the full k-points, the best other state lies 1.2 meV per La higher."]}}